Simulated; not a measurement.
{"formula": "Ca2Zn17", "space_group": "R-3m", "property": "optical response and colour of a metal", "method": {"name": "r²SCAN", "program": "our DFT code", "known_error": "In our tests on 21 metals, its reflectance near 633 nm missed the measured one by 4 percentage points in the median, but by 19 to 28 in copper, TiN and AuAl₂, and in an earlier test by 38 in VN."}, "notes": ["The spectrum is that of independent particles, without local fields or spin–orbit coupling. The free electrons' damping isn't calculated, but taken as 0.1 eV. The transitions between bands are smeared by 0.1 eV, and their lifetimes, which would smooth peaks and dips, are left out.", "A reflectance is a flat surface's at normal incidence, and the colour is that of its mirror reflection in daylight. They and ε are means over polarisations. The film is free-standing and has that mean ε, and the sunlight is AM1.5G. The sphere is far smaller than the wavelength, and a value for a range is a mean over photon energy. The dip is the lowest clear local minimum from 390 to 750 nm, and its place is only rough.", "The lowest plasmon is taken as the first energy at which ε₁ rises through zero with an ε₂ under 2, or under 5 if that zero is sharp. The strongest peak of energy loss can lie far higher. Over 8 eV ε₁ often grazes zero, so the plasmon can be many eV wide, and another zero could have counted. Its energy hasn't been tested against measurement."], "structure": {"cell": {"a": 8.934, "c": 13.03}, "sites": [["Ca", "6c", 0, 0, 0.3384], ["Zn", "6c", 0, 0, 0.0996], ["Zn", "9d", 0.5, 0, 0.5], ["Zn", "18f", 0.2956, 0, 0], ["Zn", "18h", 0.1635, 0.8365, 0.4873]], "relaxed_in": "r²SCAN", "starting_structure": "a calculated one from the Alexandria database"}, "values": {"unscreened_plasma_energy_of_free_electrons_eV": 4.89, "polarisation_of_plasmon_and_onset": "none, as they are those of the mean ε", "lowest_plasmon_eV": 11.95, "interband_onset_eV": null, "reflectance_percent": {"450 nm": 71, "550 nm": 69, "633 nm": 65, "650 nm": 65}, "permittivity_at_633_nm": {"ε1": -8.2, "ε2": 30}, "dip_in_reflectance": {"wavelength_nm": 660, "reflectance_percent": 65}, "interband_ε2": {"0.5 eV": 160, "0.75 eV": 83, "1 eV": 41, "1.25 eV": 27, "1.5 eV": 28, "2 eV": 30, "3 eV": 14, "5 eV": 3.9}, "plasmonic_quality_−ε1/ε2_at_633_nm": 0.27, "colour_CIELAB": {"L*": 86, "a*": -1, "b*": -2, "C*": 2}, "sunlight_absorbed_by_an_opaque_piece_percent": 27, "daylight_through_a_10_nm_film_percent": 13, "width_of_hyperbolic_range_eV": 0.0, "absorption_of_a_small_sphere_in_water_um2_per_um3": {"400 to 700 nm": 9.7, "700 to 1350 nm": 3.7}, "mean_interband_ε2_from_800_to_2500_nm": 57}, "ground_state": {"method": "r²SCAN", "program": "our DFT code", "energy_above_hull_meV_per_atom": 14, "magnetic_order": "none"}, "notes_on_the_results": {"notes": ["With the transitions between bands, the lowest plasmon lies at 11.95 eV, where the mean ε₁ rises through zero and ε₂, with the free electrons' part, is 0.68.", "The mean ε₂ of the transitions between bands is already over 1 at 0.3 eV, the lowest energy that is looked at, so no onset is given. A clear window, in which it stays under 1 just above the plasmon, is looked for only where the plasmon lies under 5 eV.", "The absorption of a small sphere of it in water has no strong, clear peak between 0.5 and 5 eV, but rises to 97 μm² per μm³ by 5 eV. The sphere's plasmon needs ε₁ near −3.5 and a small ε₂.", "The remaining notes are on the crystal's structure and ground state.", "An estimate puts this formula's other structure higher. It rests on a stored DFT result in VASP's r²SCAN, shifted by a fit to the scale of our DFT code's r²SCAN. Only the shift depends on a structure that a learned potential relaxed."]}, "run_times": {"this_property": ["Our DFT code, r²SCAN single point with independent-particle optics (19 atoms, 200 k-points, 214 bands, k·p interpolation between the k-points): 3.0 min on 4 vCPUs (AMD EPYC)."]}}